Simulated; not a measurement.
{"formula": "NbAl3", "space_group": "I4/mmm", "property": "relaxed structure and ground state", "method": {"name": "PBE", "program": "dft", "in_general": "The crystal is relaxed with density functional theory in a plane-wave PAW code, using PBE, a GGA functional, with spin. DFT starts from a learned potential's guess (PET-MAD or PET-OMat) where that lies near the starting structure, and from the starting structure too where the guess goes far. A few collinear magnetic orders are tried wherever a moment survives, and the relaxation keeps the starting symmetry unless such an order lowers it. All this is at 0 K, for perfectly ordered crystals, without zero-point energy, spin–orbit coupling, a Hubbard U or long-range dispersion forces."}, "values": {"volume_Å3_per_atom": 16.01, "density_g_per_cm3": 4.51, "formation_energy_eV_per_atom": -0.423, "band_gap_eV": 0.0, "magnetic_order": "none"}, "structure": {"cell": {"a": 3.852, "c": 8.635}, "sites": [["Nb", "2a", 0, 0, 0], ["Al", "2b", 0, 0, 0.5], ["Al", "4d", 0, 0.5, 0.25]], "relaxed_in": "PBE", "starting_structure": "a calculated one from the Materials Project", "before_relaxation": {"space_group": "I4/mmm", "cell": {"a": 3.834, "c": 8.585}, "sites": [["Nb", "2a", 0, 0, 0], ["Al", "2b", 0, 0, 0.5], ["Al", "4d", 0, 0.5, 0.25]]}}, "notes_on_the_results": {"notes": ["Relaxed NbAl₃: space group I4/mmm, 4 atoms in the primitive cell, 16.01 Å³ per atom, 4.51 g/cm³", "Neighbours: Nb has 12 Al (4 at 2.72 and 8 at 2.89 Å) [cuboctahedron]. Al1 has 4 Nb at 2.72 Å and 8 Al at 2.89 Å [cuboctahedron]. Al2 has 8 Al (4 at 2.72 and 4 at 2.89 Å) and 4 Nb at 2.89 Å [cuboctahedron]. The shortest Nb–Nb distance is 3.85 Å.", "Formation energy: −0.423 eV per atom, from bcc Nb (space group Im-3m) and fcc Al (space group Fm-3m).", "Magnetism: no moments survive from a start with parallel spins.", "Band gap (PBE): none, as the valence and conduction bands overlap, by at least 0.33 eV. The density of states at the Fermi level, averaged over about 0.1 eV, is 0.15 per eV per atom."]}, "run_times": {"this_calculation": ["PBE single point, 3 runs (4 atoms): from 4 s (512 k-points, light settings) to 5 s (512 k-points, spin-polarised, light settings) on 4 vCPUs (AMD EPYC), summing to 14 s.", "PBE relaxation, 2 runs (4 atoms): 4 s (600 k-points, 5 steps) and 15 s (3,456 k-points, 4 steps) on 4 vCPUs (AMD EPYC).", "PBE single point with band energies, 4 runs (4 atoms, 800 k-points): from 4 s (bands at 28 k-points) to 9 s (bands at 969 k-points) on 4 vCPUs (AMD EPYC), summing to 23 s.", "Together these used 3.7 vCPU-minutes."]}}